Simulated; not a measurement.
{"formula": "BaAuAs", "space_group": "P-6m2", "property": "relaxed structure and formation energy", "method": {"name": "r²SCAN+rVV10", "program": "dft"}, "notes": ["A learned potential took the relaxation's first steps, and DFT finished it. No distortion of lower symmetry was looked for, except any that an order of spins or orbitals brings, so the crystal may be unstable against one.", "The values with spin–orbit coupling rest on a further run, with no atom moved. All the others leave it out.", "The hull is built from a list of measured and predicted phases of these elements, in the same method. Most of those were relaxed by a learned potential and then loosely by DFT, which in a few left the potential's cell as it was.", "In our tests the cohesive energies of 22 transition metals missed by 0.4 eV per atom on average, and a compound carries its elements' errors in proportion.", "The states at the Fermi level are averaged over about 0.1 eV.", "The formation energy is relative to bcc Ba, fcc Au and grey As."], "structure": {"cell": {"a": 4.527, "c": 4.575}, "sites": [["Ba", "1a", 0, 0, 0], ["Au", "1d", "1/3", "2/3", 0.5], ["As", "1f", "2/3", "1/3", 0.5]], "relaxed_in": "r²SCAN+rVV10", "before_relaxation": {"source": "a calculated one from the Alexandria database", "space_group": "P-6m2", "cell": {"a": 4.598, "c": 4.665}, "sites": [["Ba", "1a", 0, 0, 0], ["Au", "1d", "1/3", "2/3", 0.5], ["As", "1f", "2/3", "1/3", 0.5]]}}, "values": {"formation_energy_eV_per_atom": -1.066, "energy_above_hull_meV_per_atom": 14, "cohesive_energy_eV_per_atom": 4.1, "band_gap_eV": 0.0, "states_at_fermi_level_per_eV_per_atom": 0.05, "unenhanced_sommerfeld_coefficient_mJ_per_K2_per_mol_of_atoms": 0.12, "density_g_per_cm3": 8.37, "volume_Å3_per_atom": 27.06, "magnetic_order": "none", "formation_energy_with_spin_orbit_eV_per_atom": -1.07, "band_gap_with_spin_orbit_eV": 0.0, "states_at_fermi_level_with_spin_orbit_per_eV_per_atom": 0.05, "dimensions_of_bonding": 3, "is_polar": false, "nearest_neighbours_Å": {"Au–As": 2.61, "Ba–As": 3.47}, "neighbours": {"Ba": "6 As at 3.47 Å and 6 Au at 3.47 Å [BaAs₆ trigonal prism]", "Au": "3 As at 2.61 Å [AuAs₃ trigonal plane]", "As": "3 Au at 2.61 Å and 6 Ba at 3.47 Å"}, "lowest_mixture_of_other_formulas": [{"formula": "Ba3As4", "space_group": "Fdd2", "share_of_atoms": 0.538, "formation_energy_eV_per_atom": -1.213, "structure_is_by_analogy": true}, {"formula": "BaAu5", "space_group": "P6/mmm", "share_of_atoms": 0.308, "formation_energy_eV_per_atom": -0.462, "structure_is_from": "the Materials Project"}, {"formula": "Ba2Au3As", "space_group": "Fmmm", "share_of_atoms": 0.154, "formation_energy_eV_per_atom": -0.886, "structure_is_from": "Alexandria"}], "energy_above_that_mixture_meV_per_atom": -134}, "notes_on_the_results": {"notes": ["Through its 6 As, Ba shares faces with 2 Ba, edges with 6 Ba and 6 Au, and corners with 12 Ba (Ba–As–Ba 136°) and 6 Au. Through its 3 As, Au shares edges with 6 Ba, and corners with 6 Ba and 6 Au (Au–As–Au 120°).", "The crystal lies 14 meV per atom above another structure of this formula, one from the Materials Project in space group P6_3/mmc. That structure has a formation energy of −1.080 eV per atom and 27.1 Å³ per atom, and is listed with 6 atoms in its primitive cell. On its own mesh of k-points, that structure's gap is zero in r²SCAN+rVV10. The Materials Project or the COD lists a sample in that space group.", "No lower state came from starting with parallel spins.", "Its electrons could fill whole bands, but these overlap the next by at least 0.74 eV."], "on_the_method": {"known_error": "On compounds with a large volume per atom in our tests, it missed measured formation enthalpies by 0.06 eV per atom and volumes by 1.7% on average. Its competing phases and elements may have used any of our builds. Put on one zero, their energies agreed within 0.13 meV per atom in nine of ten, but about one magnetic run in fifty ended in another state."}}, "run_times": {"relaxation_and_ground_state": ["The learned potential PET-MAD, first guess at the structure, which DFT may not use (3 atoms): 12 s on 4 vCPUs (AMD EPYC).", "r²SCAN+rVV10 single point, 4 runs (3 atoms): from 6 s (8×8×8 k-mesh, light settings) to 11 s (8×8×8 k-mesh, spin-polarised, light settings) on 4 vCPUs (AMD EPYC), summing to 33 s.", "r²SCAN+rVV10 relaxation (3 atoms, 8×8×8 k-mesh, 5 steps): 10 s on 4 vCPUs (AMD EPYC).", "r²SCAN+rVV10 relaxation (3 atoms, 15×15×15 k-mesh, 3 steps): 11 s on 16 vCPUs (AMD EPYC).", "r²SCAN+rVV10 single point with band energies (3 atoms, 9×9×9 k-mesh, bands at 228 k-points): 11 s on 4 vCPUs (AMD EPYC).", "r²SCAN+rVV10 single point with density of states (3 atoms, 13×13×13 k-mesh): 19 s on 4 vCPUs (AMD EPYC).", "r²SCAN+rVV10+SOC single point with density of states (3 atoms, 13×13×13 k-mesh): 16 s on 16 vCPUs (AMD EPYC).", "Together these used 13 vCPU-minutes."]}}